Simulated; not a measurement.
{"material": "amorphous SiO₂/largely crystalline HfO₂ with an oxide layer of 75% Al and 25% W", "family": "dipole layers between amorphous silica and largely crystalline hafnia", "design": {"dopant": "W", "codopant": "Al", "share": 75}, "added_cations_1e14_per_cm2": {"Al": 5.44, "W": 1.81}, "method": "Learned potentials made this structure. NEP89 quenched the two films, and PET-MAD relaxed them, and then, with every mass set to 25 u, melted the middle of the stack at 5000 K, held it at 3200 K for 4.5 ps, cooled it to 1400 K in 9 ps and then to 100 K, and relaxed it. r²SCAN at 500 eV (PAW, Γ point, dipole correction) then relaxed it for up to 12 steps, towards 0.12 eV/Å. Atoms tagged 0 stayed where the potentials put them, and those tagged 2 moved as one body. The undoped stacks' and crystalline oxides' values were calculated beforehand in the DFT code, with the same PAW files. A threshold shift is the vacuum step of a blank, which is the same stack with a layer of HfO₂, less this stack's.", "check_against_measurements": "This method missed its check: for six elements, differences between mean shifts were 0.32 V off, where 0.25 was allowed and predicting no change gives 0.44. That supports a large change's direction, and not its size. The other quantities are unchecked. Measured with Al alone, in other stacks: +40 mV for each 10¹⁴/cm² (Suarez-Segovia et al., IEEE Electron Device Letters), and +0.12 V for 0.56 nm of its oxide (Zheng et al., IEEE Transactions on Electron Devices, 2022). No measured shift was compared for W.", "limits": "There is no silicon channel, gate metal or fixed charge, and the layer was put at the interface by hand. The potentials have no explicit long-range electrostatics. PET-MAD's energies favour large dipoles more than r²SCAN's do, so it probably exaggerates differences between layers. The slab's free faces can set its gap. The melt's height is fixed by an assumed volume for each oxide, which the added thickness mostly repeats.", "note": "This is one small glass. Its step scatters from glass to glass by 0.6 to 1.2 V, depending on the layer, so only the mean of many is a prediction. A state's shares are as the DFT code divides it among the atoms, and another division would give other shares.", "zero_of_the_shifts": "The blank only adds HfO₂ to HfO₂, which should shift nothing, yet its vacuum step lies 0.26 ± 0.05 V from that of the stack with no layer, for an unknown cause. So the zero of these shifts is unsure by about that much, and those from the blank were mostly more negative than the measured ones.", "threshold_shift_of_all_cells_V": {"mean": 0.065, "standard_error": 0.077, "cells": 125, "mean_from_the_stack_with_no_layer": 0.329}, "r2SCAN": {"vacuum_step_hafnia_less_silica_eV": -2.639, "slab_gap_eV": 2.755, "highest_filled_state_shares": {"Si": 0.03, "O": 0.96, "Hf": 0.01, "Al": 0.01, "W": 0.0}, "lowest_empty_state_shares": {"Si": 0.01, "O": 0.4, "Hf": 0.05, "Al": 0.01, "W": 0.54}, "threshold_shift_V": 0.334, "largest_force_left_eV_per_angstrom": 0.086, "dopants": {"Al": {"effective_coordination_number": 4.0, "oxygen_bond_angstrom": 1.793, "share_of_its_oxygens_on_Si": 0.46, "share_of_its_oxygens_on_Hf": 0.54}, "W": {"effective_coordination_number": 4.54, "oxygen_bond_angstrom": 1.836, "share_of_its_oxygens_on_Si": 0.11, "share_of_its_oxygens_on_Hf": 0.67}}, "Si_O_Si_bridges": 39, "oxygens_on_one_Si": 18, "O_O_bonds": 0}, "structure_from_the_learned_potentials": {"cell_angstrom": [10.5, 10.5, 29.0], "elements": "Si O Si Si Si O O Si O O Si O O O O O Si O Si O O O O Si O Si Si O O O O Si O O O Si Si Si O O O Si Si Si Si O Si O O O O O O Si O O Si O O O O O O O O O Si O O Si O O Hf Hf O O O O Hf O Hf O O O O O O O Hf O O O O Hf Hf O O O Hf Hf O O Hf Hf O O O Hf O O O O O O O Hf Hf O Hf O O O O O O O O Hf O Hf O Hf Hf O O Hf O Hf O Hf O Hf Hf O O O Al O Al Al O O O O O Al W Al O W Al O O O O O O", "tags": "00010100000110000111010101100011010000111011011010101100001101001110101121222121112211121121222212212221221122112221221111221112121121122122111111111111111111111111111", "positions_angstrom": [[4.517, 4.554, 6.165], [3.075, 4.313, 6.859], [4.161, 9.939, 6.183], [6.108, 9.254, 12.088], [8.043, 7.101, 6.248], [4.24, 0.829, 10.18], [4.951, 3.144, 5.509], [3.866, 0.668, 8.663], [1.1, 3.578, 8.526], [8.564, 9.489, 8.614], [5.426, 1.963, 6.526], [0.191, 0.786, 11.75], [1.754, 4.149, 13.754], [9.339, 2.092, 8.254], [1.422, 2.11, 6.418], [8.844, 5.83, 5.652], [1.598, 0.598, 6.999], [7.087, 9.539, 13.299], [4.347, 1.065, 11.784], [6.795, 9.456, 10.615], [9.036, 8.365, 6.31], [5.199, 5.325, 12.201], [6.899, 2.22, 7.092], [1.972, 7.906, 13.416], [2.257, 0.732, 8.477], [6.454, 5.62, 11.012], [8.299, 9.864, 10.191], [7.51, 6.721, 7.746], [4.508, 1.939, 7.88], [8.569, 0.456, 6.357], [9.379, 9.134, 11.156], [10.363, 9.751, 12.305], [5.689, 4.797, 7.272], [7.22, 4.181, 13.674], [2.621, 10.382, 5.963], [6.006, 6.187, 8.045], [9.541, 4.578, 6.367], [8.461, 1.982, 6.872], [9.689, 4.74, 14.168], [5.776, 6.063, 9.627], [1.156, 8.774, 12.33], [9.264, 9.726, 7.147], [0.646, 5.271, 13.54], [4.694, 3.714, 15.842], [1.624, 3.633, 6.972], [3.011, 1.732, 12.361], [3.525, 9.612, 15.549], [5.227, 0.574, 5.711], [5.643, 7.691, 12.058], [0.638, 4.596, 6.108], [8.417, 0.969, 10.517], [5.017, 7.252, 7.324], [9.726, 9.888, 13.787], [4.782, 6.742, 13.027], [9.304, 4.631, 8.001], [4.519, 5.859, 5.174], [5.155, 7.275, 5.697], [0.322, 10.137, 7.191], [7.832, 6.276, 11.503], [4.711, 10.056, 12.272], [6.736, 7.377, 5.313], [1.729, 4.206, 17.945], [4.384, 8.617, 5.276], [4.37, 9.854, 7.822], [8.992, 2.578, 12.719], [9.77, 3.254, 10.493], [9.479, 1.806, 11.401], [8.979, 3.137, 5.85], [3.225, 7.065, 12.807], [10.008, 3.449, 8.886], [5.567, 2.015, 12.209], [6.919, 4.044, 11.091], [3.713, 2.867, 22.305], [8.969, 6.486, 19.729], [8.957, 1.456, 21.82], [3.716, 1.495, 23.78], [1.966, 3.985, 22.003], [1.889, 7.571, 18.309], [0.215, 2.871, 22.301], [6.211, 3.163, 16.07], [5.696, 0.943, 19.722], [8.325, 4.372, 16.664], [5.462, 1.457, 21.819], [3.711, 6.755, 23.75], [7.696, 1.288, 14.99], [2.557, 9.034, 14.423], [7.151, 7.722, 20.054], [1.968, 9.242, 21.991], [8.416, 3.296, 15.017], [8.892, 10.266, 18.223], [7.214, 4.316, 23.824], [0.184, 7.784, 20.19], [3.71, 4.313, 23.826], [0.217, 8.125, 22.272], [5.462, 5.463, 23.389], [8.962, 3.982, 22.009], [8.998, 7.669, 18.119], [3.72, 9.551, 23.81], [8.967, 0.201, 23.397], [0.077, 9.07, 18.5], [5.462, 3.983, 22.013], [0.216, 4.315, 23.818], [7.217, 8.122, 22.276], [1.839, 1.069, 19.824], [0.213, 6.755, 23.743], [5.459, 6.71, 21.797], [3.795, 0.299, 19.787], [5.524, 6.385, 19.632], [5.471, 9.24, 21.994], [1.966, 6.715, 21.793], [10.114, 2.09, 15.791], [5.498, 9.962, 18.028], [7.211, 1.497, 23.781], [0.218, 9.553, 23.81], [0.216, 1.496, 23.77], [8.864, 1.194, 19.72], [3.718, 8.123, 22.273], [7.211, 6.755, 23.752], [6.199, 0.757, 16.232], [5.897, 7.144, 17.767], [3.882, 2.843, 17.024], [2.067, 1.57, 14.916], [8.958, 6.712, 21.794], [7.22, 9.552, 23.815], [7.241, 10.306, 20.0], [3.357, 2.826, 19.849], [0.004, 0.075, 20.081], [1.965, 5.463, 23.382], [0.132, 5.418, 12.006], [7.211, 2.869, 22.306], [0.419, 2.644, 20.239], [7.311, 8.962, 18.231], [8.964, 5.463, 23.384], [1.21, 1.799, 17.946], [7.146, 2.516, 20.22], [5.469, 0.201, 23.398], [1.97, 1.459, 21.818], [8.814, 4.632, 12.169], [8.966, 9.24, 21.992], [1.969, 0.201, 23.395], [2.813, 10.424, 16.753], [3.517, 9.015, 18.414], [7.259, 3.663, 18.154], [4.153, 7.948, 20.017], [6.531, 1.719, 18.024], [4.274, 5.18, 16.476], [1.614, 6.545, 19.727], [3.268, 5.596, 19.51], [2.718, 2.733, 13.721], [8.16, 10.083, 14.515], [0.301, 9.929, 16.508], [7.474, 5.226, 19.489], [5.309, 4.439, 18.739], [3.984, 8.275, 16.435], [9.146, 2.86, 18.521], [5.928, 3.612, 12.625], [3.445, 4.01, 18.483], [4.957, 6.816, 16.24], [4.314, 3.417, 14.303], [0.992, 1.071, 16.276], [0.218, 3.665, 18.816], [5.282, 6.742, 14.541], [1.065, 6.748, 14.121], [1.834, 9.85, 18.908], [7.373, 9.567, 16.149], [4.759, 0.045, 15.108], [0.157, 5.336, 19.515]]}, "structure_after_r2SCAN": {"cell_angstrom": [10.5, 10.5, 29.0], "elements": "Si O Si Si Si O O Si O O Si O O O O O Si O Si O O O O Si O Si Si O O O O Si O O O Si Si Si O O O Si Si Si Si O Si O O O O O O Si O O Si O O O O O O O O O Si O O Si O O Hf Hf O O O O Hf O Hf O O O O O O O Hf O O O O Hf Hf O O O Hf Hf O O Hf Hf O O O Hf O O O O O O O Hf Hf O Hf O O O O O O O O Hf O Hf O Hf Hf O O Hf O Hf O Hf O Hf Hf O O O Al O Al Al O O O O O Al W Al O W Al O O O O O O", "tags": "00010100000110000111010101100011010000111011011010101100001101001110101121222121112211121121222212212221221122112221221111221112121121122122111111111111111111111111111", "positions_angstrom": [[4.517, 4.554, 6.165], [3.075, 4.313, 6.859], [4.161, 9.939, 6.183], [6.14, 9.17, 12.054], [8.043, 7.101, 6.248], [4.286, 0.771, 10.169], [4.951, 3.144, 5.509], [3.866, 0.668, 8.663], [1.1, 3.578, 8.526], [8.564, 9.489, 8.614], [5.426, 1.963, 6.526], [0.254, 0.732, 11.716], [1.832, 4.106, 13.737], [9.339, 2.092, 8.254], [1.422, 2.11, 6.418], [8.844, 5.83, 5.652], [1.598, 0.598, 6.999], [7.144, 9.383, 13.259], [4.415, 1.003, 11.761], [6.829, 9.41, 10.598], [9.036, 8.365, 6.31], [5.245, 5.244, 12.156], [6.899, 2.22, 7.092], [2.015, 7.83, 13.374], [2.257, 0.732, 8.477], [6.501, 5.577, 10.985], [8.329, 9.831, 10.184], [7.51, 6.721, 7.746], [4.508, 1.939, 7.88], [8.569, 0.456, 6.357], [9.43, 9.082, 11.111], [10.435, 9.685, 12.243], [5.689, 4.797, 7.272], [7.28, 4.097, 13.625], [2.621, 10.382, 5.963], [6.006, 6.187, 8.045], [9.541, 4.578, 6.367], [8.461, 1.982, 6.872], [9.757, 4.665, 14.132], [5.801, 6.048, 9.628], [1.229, 8.704, 12.267], [9.264, 9.726, 7.147], [0.703, 5.208, 13.511], [4.834, 3.599, 15.756], [1.624, 3.633, 6.972], [3.082, 1.692, 12.32], [3.628, 9.496, 15.488], [5.227, 0.574, 5.711], [5.646, 7.618, 11.982], [0.638, 4.596, 6.108], [8.449, 0.927, 10.547], [5.017, 7.252, 7.324], [9.815, 9.793, 13.733], [4.819, 6.658, 12.965], [9.304, 4.631, 8.001], [4.519, 5.859, 5.174], [5.155, 7.275, 5.697], [0.322, 10.137, 7.191], [7.868, 6.235, 11.516], [4.762, 9.995, 12.268], [6.736, 7.377, 5.313], [1.885, 4.034, 17.854], [4.384, 8.617, 5.276], [4.37, 9.854, 7.822], [9.073, 2.516, 12.728], [9.793, 3.217, 10.497], [9.536, 1.76, 11.393], [8.979, 3.137, 5.85], [3.255, 6.961, 12.778], [10.008, 3.449, 8.886], [5.655, 1.936, 12.163], [6.981, 4.001, 11.042], [3.874, 2.681, 22.212], [9.132, 6.326, 19.632], [9.118, 1.27, 21.727], [3.877, 1.309, 23.687], [2.127, 3.799, 21.91], [2.047, 7.403, 18.193], [0.376, 2.684, 22.208], [6.334, 3.011, 15.968], [5.849, 0.782, 19.629], [8.46, 4.206, 16.58], [5.623, 1.27, 21.726], [3.872, 6.569, 23.658], [7.79, 1.138, 14.91], [2.617, 8.947, 14.385], [7.311, 7.556, 19.976], [2.13, 9.056, 21.898], [8.496, 3.148, 14.904], [9.039, 10.12, 18.118], [7.375, 4.129, 23.731], [0.348, 7.615, 20.092], [3.872, 4.127, 23.733], [0.378, 7.939, 22.179], [5.623, 5.277, 23.296], [9.123, 3.796, 21.916], [9.145, 7.526, 18.043], [3.881, 9.365, 23.717], [9.128, 0.014, 23.304], [0.23, 8.919, 18.373], [5.623, 3.797, 21.92], [0.377, 4.129, 23.725], [7.378, 7.936, 22.183], [1.993, 0.9, 19.726], [0.374, 6.569, 23.65], [5.62, 6.524, 21.704], [3.946, 0.144, 19.703], [5.689, 6.231, 19.542], [5.632, 9.054, 21.901], [2.127, 6.529, 21.7], [10.213, 1.931, 15.696], [5.645, 9.826, 17.948], [7.372, 1.311, 23.688], [0.379, 9.366, 23.717], [0.377, 1.31, 23.678], [9.017, 1.024, 19.619], [3.879, 7.936, 22.18], [7.372, 6.569, 23.659], [6.3, 0.628, 16.16], [6.022, 7.012, 17.685], [4.03, 2.718, 16.932], [2.214, 1.504, 14.881], [9.119, 6.525, 21.701], [7.382, 9.366, 23.722], [7.394, 10.143, 19.908], [3.511, 2.668, 19.762], [0.149, -0.087, 19.983], [2.126, 5.277, 23.289], [0.198, 5.36, 11.977], [7.372, 2.683, 22.214], [0.581, 2.484, 20.154], [7.461, 8.817, 18.136], [9.125, 5.277, 23.291], [1.313, 1.648, 17.864], [7.3, 2.347, 20.139], [5.63, 0.015, 23.305], [2.131, 1.272, 21.725], [8.868, 4.597, 12.137], [9.127, 9.054, 21.899], [2.13, 0.015, 23.302], [2.937, 10.3, 16.707], [3.663, 8.858, 18.337], [7.412, 3.513, 18.068], [4.3, 7.786, 19.943], [6.672, 1.581, 17.94], [4.441, 5.061, 16.402], [1.763, 6.384, 19.61], [3.415, 5.446, 19.417], [2.798, 2.69, 13.675], [8.241, 9.934, 14.442], [0.46, 9.776, 16.413], [7.63, 5.076, 19.392], [5.456, 4.29, 18.664], [4.115, 8.158, 16.352], [9.293, 2.71, 18.451], [5.988, 3.543, 12.567], [3.594, 3.859, 18.404], [5.085, 6.703, 16.153], [4.41, 3.353, 14.224], [1.102, 0.944, 16.183], [0.376, 3.487, 18.715], [5.374, 6.653, 14.457], [1.093, 6.696, 14.095], [1.983, 9.66, 18.869], [7.491, 9.427, 16.078], [4.866, -0.083, 15.039], [0.314, 5.166, 19.412]]}, "run_times": ["melt and quench of 2 cells with the learned potential PET-MAD, 64 runs (167 atoms): 2,477 to 5,431 s each on 4 vCPUs (AMD EPYC, Intel Xeon).", "r²SCAN relaxation, 128 runs (167 atoms): 90 to 1,024 s each on 16 vCPUs (AMD EPYC, Intel Xeon).", "HSE06 single point, 4 runs (167 atoms): 403 to 511 s each on 16 vCPUs (AMD EPYC)."]}